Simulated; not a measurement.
{"formula": "Cs2PBr5", "space_group": "I4mm", "property": "band gap under pressure", "method": {"name": "r²SCAN+rVV10, from cells of slightly less and more volume with the shape and atoms relaxed, at 0 K", "program": "dft", "known_error": "In our tests of r²SCAN on nine mostly stiff crystals without moments, the gap's dE/d ln V was on average 1.0 eV from the measured one and its dE/dP 7 meV per GPa, though a soft crystal's error per GPa can be many times that."}, "notes": ["The remaining notes are on the crystal's structure and ground state.", "The gap of a halide in r²SCAN+rVV10 is typically 25 to 35% too narrow, by our tests."], "caution": "Some of these results are doubtful; see the notes after them.", "structure": {"cell": {"a": 7.839, "c": 9.705}, "sites": [["Cs", "4b", 0, 0.5, 0], ["P", "2a", 0, 0, 0.234], ["Br", "2a", 0, 0, 0.001], ["Br", "8c", 0.2338, 0.2338, 0.2498]], "relaxed_in": "r²SCAN+rVV10", "starting_structure": "a calculated one from the Alexandria database"}, "values": {"gap_slope_with_pressure_meV_per_GPa": -143, "gap_slope_with_log_volume_eV": 1.83, "least_direct_gap_slope_with_log_volume_eV": 0.9, "hydrostatic_bulk_modulus_GPa": 12.8}, "ground_state": {"method": "r²SCAN+rVV10", "program": "dft", "energy_above_hull_meV_per_atom": 36, "band_gap_eV": 2.5, "magnetic_order": "none"}, "notes_on_the_results": {"notes": ["With 2% less and more volume (steps of 0.02 in ln V), and the shape and atoms relaxed, the pressure changes by +0.27 and −0.24 GPa, which is a bulk modulus of 12.8 GPa. Each 1% of volume changes a by 0.40% and c by 0.19%.", "The r²SCAN+rVV10 gap changes by −38 meV when squeezed and by +36 meV when stretched, so dE/d ln V is 1.83 eV and dE/dP is −142.6 meV per GPa.", "The least direct gap changes by −18 meV when squeezed and by +18 meV when stretched, so its dE/d ln V is 0.90 eV and its dE/dP is −70.2 meV per GPa.", "A slope of under 1 eV in the volume is within the method's error, so even its sign is unsure."]}, "run_times": {"this_property": ["r²SCAN+rVV10 relaxation in a fixed cell, 5 runs (8 atoms, 5×5×5 k-mesh): from 7 s (1 step) to 16 s (6 steps) on 16 vCPUs (Intel Xeon), summing to 60 s.", "r²SCAN+rVV10 single point with band energies, 3 runs (8 atoms, bands at 34 k-points): from 12 s (3×3×3 k-mesh) to 14 s (45 k-points) on 4 vCPUs (Intel Xeon), summing to 38 s.", "Together these used 19 vCPU-minutes."]}}